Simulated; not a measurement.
{"formula": "CsRbZnBr4", "space_group": "P2_1/m", "property": "lattice thermal conductivity", "of": {"temperature_K": 300}, "method": {"name": "the phonons' Boltzmann equation with three-phonon, four-phonon and isotope scattering, and wave-like tunnelling between branches, on forces from r²SCAN+rVV10", "program": "The DFT code, phono3py 4.13 and FourPhonon 1.3, with our own scripts for the force constants", "known_error": "In our tests near 300 K, some in PBEsol, crystals that were too anharmonic for this method or had imaginary modes came out at 0.3 to 4 times the measured value."}, "notes": ["Cs and Rb are ordered here on sites with like surroundings, over which a real sample may mix them at random. The conductivity is the ordered model's. Scattering by disorder is left out, so the disordered alloy's may be several times lower, above all where it mixes unlike masses.", "An element's sites are numbered in the order in which the structure lists them.", "Wavevectors q are in the reciprocal axes of the conventional cell.", "The remaining notes are on the crystal's structure and ground state.", "The gap of a halide in r²SCAN+rVV10 is typically 25 to 35% too narrow, by our tests."], "caution": "Some of these results are doubtful; see the notes after them.", "values": {"conductivity_W_per_m_K": null}, "structure": {"cell": {"a": 6.861, "b": 7.497, "c": 10.276, "beta": 111.67}, "sites": [["Cs", "2e", 0.1644, 0.25, 0.4012], ["Rb", "2e", 0.3041, 0.25, 0.9699], ["Zn", "2e", 0.668, 0.25, 0.7789], ["Br", "2e", 0.8485, 0.25, 0.0323], ["Br", "2e", 0.9006, 0.25, 0.6545], ["Br", "4f", 0.4479, 0.5092, 0.722]], "relaxed_in": "r²SCAN+rVV10", "starting_structure": "a calculated one from the Alexandria database"}, "ground_state": {"method": "r²SCAN+rVV10", "program": "dft", "energy_above_hull_meV_per_atom": 0, "magnetic_order": "none"}, "notes_on_the_results": {"notes": ["The conductivity isn't settled, since at 300 K the calculated widths of its phonons are on average 19.8% of their frequencies, counting none as over 100%, and we trust this perturbation theory only up to 8%. Without four-phonon scattering, whose calculated rates are unsure once they are so high, the mean width would be 10.1%. The fitted force constants give no imaginary phonon.", "The solution itself came to 0.21 W/(m K), as a mean over directions. That and the figures below may be far off, and count as no values. In our tests, crystals that were too anharmonic mostly came out at 0.4 to 0.9 times their measured conductivities, but CuI at 4 times. The force constants were fitted to the forces in 100 randomly displaced supercells, with Born charges found by perturbation theory with r²SCAN.", "By direction, the solution came to 0.20 W/(m K) along a, 0.20 along b and 0.22 along c.", "The heat capacity is 1.15 MJ/(m³ K). In displacements as large as classical thermal motion's, the cubic forces are 30% of the harmonic ones. The strongest bonds set that figure, which says little of a loosely held atom. Over all the modes, most of which carry little heat, the phonons' widths are on average 19.8% of their frequencies, and would be 10.1% without four-phonon scattering. Four-phonon collisions make 38% of the scattering of those that carry the heat.", "Half of the heat is carried by phonons below 20 cm⁻¹, and nine tenths below 114, in a spectrum that reaches 244 and whose widest gap runs from 117 to 176. Half is carried by free paths of over 1.5 nm, in modes that hold 1.1% of the heat capacity. Half is carried by phonons that are faster than 1.1 km/s, and half by those that live longer than 1.2 ps. These medians follow whichever modes still carry the heat, so more scattering can raise them.", "By frequency, in steps of 25 cm⁻¹ from zero, the shares of the heat are 55, 18, 9, 5, 3, 0, 0, 0 and 5%, with 4% above 225. By branch, counted from the lowest at each wavevector, the first 6 carry 17, 22, 16, 2, 3 and 2%, and the other 36 together 39%.", "These are the 8 modes with the largest shares of the heat on this mesh of 567 wavevectors, each with its number of equivalent wavevectors, its frequency, speed and lifetime, and their joint share: branch 3 at q = (0, 0, 1/7), ×2, 14 cm⁻¹, 2.7 km/s, 10 ps, 4.5%; branch 2 at q = (1/9, 0, 2/63), ×2, 11 cm⁻¹, 1.9 km/s, 11 ps, 2.6%; branch 1 at q = (0, 0, 1/7), ×2, 6 cm⁻¹, 1.9 km/s, 12 ps, 2.5%; branch 3 at q = (1/9, 0, 2/63), ×2, 13 cm⁻¹, 2.3 km/s, 7.3 ps, 2.4%; branch 3 at q = (0, 1/9, 1/7), ×4, 17 cm⁻¹, 2.3 km/s, 4.4 ps, 2.4%; branch 2 at q = (0, 0, 1/7), ×2, 6 cm⁻¹, 1.3 km/s, 24 ps, 2.2%; branch 3 at q = (1/9, 0, −1/9), ×2, 15 cm⁻¹, 2.6 km/s, 4.8 ps, 2.1%; branch 3 at q = (0, 1/9, 0), ×2, 13 cm⁻¹, 2.5 km/s, 5.0 ps, 1.8%. The modes nearest Γ also stand for the longer waves that the mesh misses, so their shares, and those of the lowest frequencies, depend on the mesh. The four-phonon rates are sampled at random, so the lifetime and share of a mode that is scattered mostly that way can be far off.", "It would be 39% higher without four-phonon scattering, 1% higher with one isotope of each element, and the same by relaxation times, which treat every collision as resisting the flow. Tunnelling between modes gives 57% of it, or 0.12 W/(m K), which is left out of the shares of the heat above. Our own correction for the longest sound waves, which phono3py's mesh samples poorly, gives 6% of the conductivity. In grains of 100 nm, whose walls scatter every phonon, it is 0.20 W/(m K), or 95% as much. That includes 0.12 W/(m K) of tunnelling, which was calculated again with the walls' scattering added to the modes' widths. Of the heat in those grains, tunnelling aside, half is carried below 24 cm⁻¹ and nine tenths below 207, and the lowest three branches carry 51%. With tunnelling, the conductivity within such a grain is 0.20 W/(m K) along a, 0.20 along b and 0.21 along c. Tunnelling isn't calculated again for the mean values without four-phonon scattering and with one isotope of each element, but is held at 0.12 W/(m K).", "By the fitted force constants, the lowest optical mode at Γ is 22 cm⁻¹, moving the atoms mostly along b, with 73% of its kinetic energy on Br (55% on Br1 and 18% on Br3) and 19% on Rb; and the lowest mode of the waves that double the cell, at q = (1/2, 0, 0), is 14 cm⁻¹, moving the atoms mostly along b, with 81% of its kinetic energy on Br (57% on Br1 and 21% on Br3). Under 40 cm⁻¹ the fit can be off by tens of cm⁻¹, and can hide a weak instability. A mode can be low because its atoms are heavy, so these shares needn't show which atom is held most loosely.", "At 300 K its phonons are strongly damped. Heat then also shifts their frequencies, which is left out, and can change the value by a third or more.", "A separate calculation of its harmonic spectrum, by frozen waves, found no imaginary mode at its own wavevectors."]}, "run_times": {"this_property": ["Drawing of randomly displaced supercells: 1 s on 4 vCPUs (AMD EPYC).", "r²SCAN+rVV10 single point, 90 runs: from 4 s (56 atoms, 2 k-points) to 49 s (70 atoms, 4 k-points) on 16 vCPUs, summing to 22 min.", "r²SCAN+rVV10 single point, 14 runs: from 17 s (42 atoms, 2 k-points) to 33 s (56 atoms, 1 k-point) on 4 vCPUs (Intel Xeon), summing to 5.4 min.", "r²SCAN DFPT permittivity and Born charges with their ground state (14 atoms, 24 k-points, further k-points of its own for the field's response): 15 s on 16 vCPUs (AMD EPYC).", "phono3py and FourPhonon, phonon Boltzmann transport with three-phonon scattering and randomly sampled four-phonon processes, after a fit of force constants to given forces (14 atoms, 567 three-phonon q-points): 5.8 min on 16 vCPUs (AMD EPYC).", "Together these used 7.9 vCPU-hours."]}}